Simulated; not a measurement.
{"formula": "LaMg5Ge2", "space_group": "Immm", "property": "relaxed structure and formation energy", "method": {"name": "r²SCAN", "program": "dft", "known_error": "On alloys and other crystals with few anions or none in our tests, it missed measured formation enthalpies by 0.05 eV per atom and volumes by 1.5% on average. Its competing phases and elements may have used any of our builds. Put on one zero, their energies agreed within 0.13 meV per atom in nine of ten, but about one magnetic run in fifty ended in another state."}, "notes": ["A learned potential took the relaxation's first steps, and DFT finished it. No distortion of lower symmetry was looked for, except any that an order of spins or orbitals brings, so the crystal may be unstable against one.", "The hull is built from a list of measured and predicted phases of these elements, in the same method. Most of those were relaxed by a learned potential and then loosely by DFT, which in a few left the potential's cell as it was.", "The states at the Fermi level are averaged over about 0.1 eV.", "A label such as Mg1 counts that element's sites, in the structure's order.", "The formation energy is relative to double hcp La, hcp Mg and diamond Ge.", "Our list of phases has no other structure of this formula, so none was compared.", "This is the lowest state found from five collinear starts."], "structure": {"cell": {"a": 4.254, "b": 8.309, "c": 10.281}, "sites": [["La", "2a", 0, 0, 0], ["Mg", "2d", 0.5, 0, 0.5], ["Mg", "8l", 0, 0.1835, 0.3475], ["Ge", "4j", 0.5, 0, 0.2321]], "relaxed_in": "r²SCAN", "before_relaxation": {"source": "a calculated one from the Alexandria database", "space_group": "Immm", "cell": {"a": 4.28, "b": 8.391, "c": 10.24}, "sites": [["La", "2a", 0, 0, 0], ["Mg", "2d", 0.5, 0, 0.5], ["Mg", "8l", 0, 0.1837, 0.3474], ["Ge", "4j", 0.5, 0, 0.2306]]}}, "values": {"formation_energy_eV_per_atom": -0.359, "energy_above_hull_meV_per_atom": 60, "cohesive_energy_eV_per_atom": 2.89, "band_gap_eV": 0.0, "states_at_fermi_level_per_eV_per_atom": 0.33, "unenhanced_sommerfeld_coefficient_mJ_per_K2_per_mol_of_atoms": 0.79, "density_g_per_cm3": 3.71, "volume_Å3_per_atom": 22.71, "magnetic_order": "none", "dimensions_of_bonding": 3, "is_polar": false, "nearest_neighbours_Å": {"Mg–Ge": 2.75, "La–Ge": 3.2}, "neighbours": {"La": "4 Ge at 3.20 Å and 8 Mg at 3.73 Å", "Mg1": "2 Ge at 2.75 Å (180° apart) and 8 Mg at 3.05 Å", "Mg2": "3 Ge (1 at 2.75 and 2 at 2.87 Å), 6 Mg (3 at 3.05, 2 at 3.12 and 1 at 3.14 Å) and 2 La at 3.73 Å", "Ge": "7 Mg (3 at 2.75 and 4 at 2.87 Å) and 2 La at 3.20 Å"}, "lowest_mixture_of_other_formulas": [{"formula": "La4Mg7Ge6", "space_group": "C2/m", "share_of_atoms": 0.531, "formation_energy_eV_per_atom": -0.665}, {"formula": "Mg", "share_of_atoms": 0.281}, {"formula": "Mg2Ge", "space_group": "Fm-3m", "share_of_atoms": 0.188, "formation_energy_eV_per_atom": -0.351, "structure_is_from": "the Materials Project"}], "energy_above_that_mixture_meV_per_atom": 60}, "notes_on_the_results": {"notes": ["The relaxed crystal is itself among the listed phases, one from Alexandria."]}, "run_times": {"relaxation_and_ground_state": ["The learned potential PET-MAD, first guess at the structure, which DFT may not use (8 atoms): 11 s on 4 vCPUs (AMD EPYC).", "r²SCAN single point, 6 runs (8 atoms): from 6 s (192 k-points, light settings) to 25 s (72 k-points, spin-polarised) on 4 vCPUs (AMD EPYC), summing to 99 s.", "r²SCAN single point, 5 runs (spin-polarised): from 7 s (16 atoms, 96 k-points, light settings) to 17 s (8 atoms, 540 k-points) on 16 vCPUs (AMD EPYC), summing to 64 s.", "r²SCAN relaxation, 3 runs (8 atoms): from 9 s (540 k-points, 4 steps) to 17 s (288 k-points, spin-polarised, 5 steps) on 16 vCPUs (AMD EPYC), summing to 42 s.", "r²SCAN single point with band energies (8 atoms, 288 k-points, bands at 192 k-points): 9 s on 16 vCPUs (AMD EPYC).", "Together these used 38 vCPU-minutes."]}}